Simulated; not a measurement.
{"fragment": "Ru(CH3C(CH2)CH3)Cl(CO)3", "formula": "RuC7H8O3Cl", "face": "RuAl(100)", "about": "Part of a network of reactions for the thermal atomic layer deposition of RuAl on itself. The slab was cut from the crystal at rev-vdW-DF2's lattice (a = 2.993 Å), and is 8.8 Å thick, with its lowest 57% of atoms held and Al outermost. In rev-vdW-DF2 it had the lowest surface energy of 8 endings of 5 low-index faces that aren't polar, each in its smallest cell, at chemical potentials midway between those of the film's equilibria with its two neighbouring solids. In rev-vdW-DF2's tests of this slab with Cl, CO and an adatom, a finer k-mesh than the energies' moved an energy of adsorption by up to 0.02 eV (0.9%), a wider cell (where the site was the same) by 0.02 eV (0.9%), and more held layers by 0.02 eV (1.2%), where the percentages are of those energies' mean size.", "method": "Plane-wave PAW DFT. rev-vdW-DF2 made the structures and vibrations, from starts that learned potentials proposed, and r²SCAN+rVV10, optB88-vdW and RPBE are single points on those structures. optB88-vdW is close kin to rev-vdW-DF2, so their agreement shows little, and RPBE has no dispersion, so it binds large fragments too weakly. A star marks what is adsorbed. Each fragment is alone in its cell on a clean face, where a film that grows is crowded and rough. Energies are electronic, with no zero-point energy unless they say so. The slab is Al72Ru54, with its lowest 72 atoms held, in a cell of 1.61 nm² by 30 Å, with a dipole correction. Its k-mesh is 2×2 shifted for structures and 3×3 for energies, which are extrapolated from a Gaussian smearing of 0.2 eV. Each energy had a search for lower electronic states. rev-vdW-DF2's also tested for a magnet, and the other methods have spin only where it found one. Free molecules and solids were relaxed in rev-vdW-DF2 too, in cells and meshes of their own, and each method has one cutoff for them and the slab. Atoms count as bonded within 1.22 times the sum of their covalent radii plus 0.1 Å, and hollows of different stacking aren't told apart. Wavenumbers are with the slab held still, so by the reduced mass the stretch of a bond to one of its atoms is too low, by up to about half where that atom is much the lighter.", "search": "The learned potential PET-MAD relaxed 112 starts, which were made by docking it at random sites. It then tried 96 changes to the lowest. Another learned potential relaxed 144 more starts. DFT relaxed 4 of the proposed structures.", "known_errors": ["Against 9 binding energies of H, O and small molecules on Ru, Rh and Ir, derived from measurements, the mean absolute error was 0.33 eV (29% of the mean size) in rev-vdW-DF2, 0.49 (43%) in r²SCAN+rVV10, 0.33 (29%) in optB88-vdW and 0.29 (25%) in RPBE. In rev-vdW-DF2, all of them were too strong. RPBE's error is mostly that of NH₃ and two alkanes, which it binds too weakly or not at all. In rev-vdW-DF2, 7 differences between them of over 0.2 eV (0.61 on average) were 25% off, and 100% had the right sign. So rev-vdW-DF2 missed our pass mark (0.2 eV and 25%, with differences under 50% off and 85% right in sign). Trends between faces are barely tested. No measured case had a halogen, a precursor or a large ligand, or was on Mo or a compound.", "In all 26 whole reactions that were checked against tabulated enthalpies (of metal halides, carbonyls and RuO₄), all four methods put the way from the gaseous precursor to the film too far uphill, by a mean 1.6 to 1.9 eV a molecule (47% to 57% of the mean size). Their spread doesn't show this error, and how it's shared among the steps is unknown.", "A random 75 early fragments were searched again, about three times as hard and from another seed. In rev-vdW-DF2 that found a state over 0.1 eV lower (3% of a mean formation energy) in 6 of them, by at most 0.8 eV. The larger ones among them had had about 50 to 65 starts on PET-MAD, where later ones have 112."], "first_starts_that_became_something_else_on_PET-MAD": {"Ru(CH3C(CH2)CH3)(CO)3* + Cl*": 16, "RuCl(CO)3* + CH3C(CH2)CH3*": 12, "Ru(CH3C(CH2)CH3)Cl(CO)2* + CO*": 8, "Ru(CH3C(CH2)CH3)(OCCO)Cl(CO)*": 3, "others": 5}, "formation_energy_eV": {"reaction": "Ru(solid) + 7 CH4(g) + 3 H2O(g) + HCl(g) → Ru(CH3C(CH2)CH3)Cl(CO)3* + 13.5 H2(g)", "rev-vdW-DF2": 5.9, "r²SCAN+rVV10": 7.04, "optB88-vdW": 5.29, "RPBE": 8.26, "range": "2.97 eV, 45% of their mean size (1.75 eV without RPBE)", "signs": "agree"}, "in_rev-vdW-DF2": {"bonded": "Ru to 1 Al; C to 1 Al (×2); O to 1 Al (×2); Cl to 1 Al", "bonds_to_the_slab_Å": {"Ru1–Al(s)": [2.78], "C14–Al(s)": [2.04], "O15–Al(s)": [1.91], "C18–Al(s)": [2.42], "O19–Al(s)": [2.0], "Cl20–Al(s)": [2.3]}, "own_bonds_Å": {"Ru1–C2": 2.37, "Ru1–C5": 2.5, "C2–C5": 1.38, "C5–C6": 1.51, "C5–C10": 1.51, "Ru1–C14": 2.06, "C14–O15": 1.3, "Ru1–C16": 1.91, "C16–O17": 1.16, "Ru1–C18": 1.8, "C18–O19": 1.24, "Ru1–Cl20": 2.66}, "bader_charge_e": -2.68, "bader_charges_e": {"Ru1": 0.62, "C2": -0.14, "C5": -0.04, "C6": 0.03, "C10": 0.03, "C14": -0.0, "O15": -1.3, "C16": 0.89, "O17": -1.13, "C18": 0.35, "O19": -1.33, "Cl20": -0.78}, "work_function_eV": {"clean": 3.39, "with_it": 3.96}, "largest_move_of_a_slab_atom_Å": 0.19, "poses_and_their_eV_above_it_on_the_structures_mesh": [["Ru to 1 Al; C to 1 Al (×2); O to 1 Al (×2); Cl to 1 Al", 0.0], ["Ru to 1 Al; O to 1 Al (×2); C to 1 Al; Cl to 1 Al", 0.03], ["Ru to 1 Al; C to 1 Al; O to 1 Al (×3); Cl to 1 Al", 0.04], ["Ru to 1 Al; C to 1 Al; O to 1 Al (×2); Cl to 1 Al", 0.06]], "structure_Å": "Ru1 0.00 0.00 2.82; C2 -1.80 1.47 3.28; H3 -1.48 2.41 2.84; H4 -2.70 1.00 2.85; C5 -1.40 1.12 4.56; C6 -0.57 2.06 5.40; H7 0.11 1.52 6.07; H8 -1.26 2.64 6.05; H9 0.00 2.76 4.79; C10 -2.15 0.06 5.33; H11 -1.48 -0.53 5.98; H12 -2.88 0.55 5.99; H13 -2.69 -0.63 4.67; C14 1.58 -0.80 1.76; O15 2.75 -0.27 1.93; C16 0.79 -0.71 4.40; O17 1.13 -1.31 5.33; C18 -1.30 -1.08 2.18; O19 -2.31 -1.77 2.05; Cl20 1.26 2.31 2.45; Al(s) -0.72 0.08 0.14; Al(s) 1.34 -1.99 0.12; Al(s) 3.44 0.03 0.17; Al(s) -2.82 -2.01 0.14; Al(s) 1.34 2.21 0.16"}, "run_times": ["a search for a fragment's poses with the learned potential PET-MAD (146 atoms): 1,270 s on 16 vCPUs (AMD EPYC).", "relaxations with a learned potential, and not DFT (146 atoms): 37 s on one shared H100.", "rev-vdW-DF2 relaxation of a slab, 5 runs (126 to 146 atoms): 84 to 648 s each on 16 vCPUs (AMD EPYC).", "rev-vdW-DF2 single point on a slab, with a search for lower electronic states, 4 runs (126 to 146 atoms): 59 to 556 s each on 16 vCPUs (AMD EPYC).", "r²SCAN+rVV10 single point on a slab, with a search for lower electronic states, 2 runs (126 to 146 atoms): 273 to 462 s each on 16 vCPUs (AMD EPYC, Intel Xeon).", "optB88-vdW single point on a slab, with a search for lower electronic states, 2 runs (126 to 146 atoms): 100 to 160 s each on 16 vCPUs (AMD EPYC).", "RPBE single point on a slab, with a search for lower electronic states, 2 runs (126 to 146 atoms): 68 to 123 s each on 16 vCPUs (AMD EPYC).", "rev-vdW-DF2 force constants of an adsorbate by finite differences in the DFT code, 4 runs (146 atoms): 811 to 3,732 s each on 16 vCPUs (AMD EPYC, Intel Xeon)."]}